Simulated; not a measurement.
{"property": "binding energies and charge levels of a defect pair", "host": "monoclinic ZrO₂", "formula": "ZrO2", "space_group": "P2_1/c", "defect": "Ti on a site of Zr next to an interstitial O", "symbol": "Ti_Zr–O_i", "method": "The defects' values and the gaps are calculated by DFT, and not measured. The main ones are the hybrid HSE06's, with PBE0's and r²SCAN's beside them where those were obtained. The program is the DFT code, a plane-wave PAW code, at 420 eV, with one mean-value k-point in each supercell. In every functional the cell is held at r²SCAN's lattice, and the host's sites and the distances between them are r²SCAN's. At each charge r²SCAN relaxed many starts in the small cell (sites, bonds made or broken, spins and random moves), and the best of those in the main cell. HSE06 then relaxed the best few at the charges that might be stable, with further starts where a carrier might settle on one atom. PBE0, whose gap is wider, relaxed HSE06's lowest states again. Charged cells have Kumagai and Oba's correction (Phys. Rev. B 89, 195205), by our own code, with the static permittivity. Band edges are the perfect crystal's in the same functional, a hybrid's from a coarse mesh plus r²SCAN's change to a fine one, and they aren't shifted to the measured gap. As a check of the size, r²SCAN's lowest structures were relaxed again in the large cell. There is no spin–orbit coupling, dispersion term or vibrational energy. Each run's spin is collinear and fixed. Open shells with no net spin were tried only on dangling bonds in a covalent crystal, or where some moments had turned over by themselves. Holes on separate anions were mostly tried only with parallel spins, so their net spin is undecided.", "known_error": "Against 60 measured levels of pairs, most of them in Si and none a deep one in an oxide, this method's HSE06 missed by 0.09 eV on average and by at most 0.42, so close levels or spins may be in the wrong order, and 14 of the 60 came out metastable or at or beyond a band's edge. Against 18 measured binding energies HSE06 missed by 0.21 eV on average and by at most 0.74, nearly always binding too strongly. Other functionals' values weren't checked against measurements. Levels in wide-gap oxides and nitrides are probably less sure, since they move with the share of exact exchange. The large cell moved about 95% of r²SCAN's levels and bindings by 0.09 eV or less, though it tends to move a layered host's further. Searching 61 defects again, with three times the random moves, found a lower state in HSE06 for 5 of them, by 0.2 to 0.5 eV, and at 7 of 183 stable charges.", "definitions": "The two parts are nearest neighbours of their kinds of site, and an interstitial lies beside its partner or on an atom beside it. A binding energy is the separate parts' energy less the pair's, so it's positive where they attract. At a fixed charge the parts share it in the cheapest way that their counted states allow, which may leave a hole (h⁺) or an electron (e⁻) to the crystal. At a given Fermi level each has its own stable charge, and electrons come and go at that level. A neutral defect is the lowest of its neutral state and its charged ones with their carriers given to the crystal, at the band's edge or self-trapped. Each charge has the lowest sites, shape and spin that were found for it, so a level may join states on unlike sites. Levels are thermodynamic. Stable charges, structures and unlabelled values are HSE06's. A level at or just beyond an edge is of a localised state, and may lie inside the real gap, above all where HSE06's is too narrow. Another functional's values are for the same charges, from its own valence band, and may lie outside its own gap. They're left out where no such state was obtained in it, or its lowest isn't counted. A state isn't counted if a carrier has over 30% of its weight spread on the far half of the atoms, so shallow, hydrogen-like levels are missing, and such a donor or acceptor shows as charged across the gap. Nor is one in which the host breaks down at an extreme charge, by joining its anions with more holes than the parts bring or by further atoms leaving their sites, though most that have a milder charge's shape do count, as do most pairs with v_O at +2. Such states weren't searched in full. A state's energy is its cell's less the perfect cell's, with its electrons exchanged at the valence band's top and no reservoir for its atoms. Its nearest atoms are in Å from its middle. An atom's moment is the spin in its share of the cell, which can be a neighbour's dangling bond's. A small v is a vacancy.", "notes_with_values_in_HSE06_unless_they_name_another_method": ["Some of these results are doubtful; see the notes after them."], "band_gap_eV": {"HSE06": 5.21, "PBE0": 5.97, "r2SCAN": 4.16}, "binding_energies": {"at_fixed_charge": [{"reaction": "Ti_Zr(0) + O_i(+2) → Ti_Zr–O_i(+2)", "binding_eV": {"HSE06": 0.4, "PBE0": 0.4, "r2SCAN": 0.4, "r2SCAN_in_the_large_cell": 0.4}}, {"reaction": "Ti_Zr(0) + O_i(+1) → Ti_Zr–O_i(+1)", "binding_eV": {"HSE06": 0.37, "PBE0": 0.38, "r2SCAN": 0.35, "r2SCAN_in_the_large_cell": 0.33}}, {"reaction": "Ti_Zr(0) + O_i(0) → Ti_Zr–O_i(0)", "binding_eV": {"HSE06": 0.04, "PBE0": 0.04, "r2SCAN": 0.03, "r2SCAN_in_the_large_cell": 0.03}}, {"reaction": "Ti_Zr(0) + O_i(-2) → Ti_Zr–O_i(-2)", "binding_eV": {"HSE06": 0.28, "PBE0": 0.28, "r2SCAN": 0.26}}, {"reaction": "Ti_Zr(-1) + O_i(-2) → Ti_Zr–O_i(-3)", "binding_eV": {"HSE06": -0.01, "PBE0": -0.01, "r2SCAN": 0.02, "r2SCAN_in_the_large_cell": 0.01}}], "by_fermi_level_in_HSE06": [{"fermi_level": "the host's own trapped hole's", "reaction": "Ti_Zr(+2) + O_i(+2) + 2 e⁻ → Ti_Zr–O_i(+2)", "doubt": "Undecided, since in HSE06 it would move by -1.1 eV with the rearranged states that aren't counted.", "binding_eV": {"HSE06": 0.13}}, {"fermi_level": "mid-gap", "reaction": "Ti_Zr(0) + O_i(-2) → Ti_Zr–O_i(-2)", "binding_eV": {"HSE06": 0.28}}, {"fermi_level": "the conduction band's bottom", "reaction": "Ti_Zr(-2) + O_i(-2) → Ti_Zr–O_i(-3) + e⁻", "binding_eV": {"HSE06": -0.11}}], "between_neutral_defects_in_HSE06": {"binding_eV": {"HSE06": 0.04}, "with_their_carriers_in_the_crystal": []}}, "stable_charges_in_HSE06": [2, 1, 0, -2, -3], "charge_transition_levels": [{"transition": "(+2/+1)", "above_valence_band_eV": {"HSE06": 1.02, "PBE0": 1.41, "r2SCAN": 0.2, "r2SCAN_in_the_large_cell": 0.21}, "below_conduction_band_in_HSE06_eV": 4.19}, {"transition": "(+1/0)", "above_valence_band_eV": {"HSE06": 1.28, "PBE0": 1.66, "r2SCAN": 0.64, "r2SCAN_in_the_large_cell": 0.63}, "below_conduction_band_in_HSE06_eV": 3.93}, {"transition": "(0/-2)", "above_valence_band_eV": {"HSE06": 2.36, "PBE0": 2.74, "r2SCAN": 1.55}, "below_conduction_band_in_HSE06_eV": 2.85}, {"transition": "(-2/-3)", "above_valence_band_eV": {"HSE06": 4.01, "PBE0": 4.38, "r2SCAN": 3.59}, "below_conduction_band_in_HSE06_eV": 1.2}], "levels_of_metastable_charges_between": [{"transition": "(0/-1)", "above_valence_band_eV": {"HSE06": 2.74, "r2SCAN": 1.82}, "below_conduction_band_in_HSE06_eV": 2.47}, {"transition": "(-1/-2)", "above_valence_band_eV": {"HSE06": 1.98, "r2SCAN": 1.29}, "below_conduction_band_in_HSE06_eV": 3.23}], "parts_alone": {"Ti_Zr": {"stable_charges_in_HSE06": [2, 1, 0, -1, -2], "charge_transition_levels": [{"transition": "(+2/+1)", "above_valence_band_eV": {"HSE06": 0.23, "PBE0": 0.61}, "below_conduction_band_in_HSE06_eV": 4.98}, {"transition": "(+1/0)", "above_valence_band_eV": {"HSE06": 0.39, "PBE0": 0.78, "r2SCAN": -0.24}, "below_conduction_band_in_HSE06_eV": 4.82}, {"transition": "(0/-1)", "above_valence_band_eV": {"HSE06": 3.71, "PBE0": 4.09, "r2SCAN": 3.35, "r2SCAN_in_the_large_cell": 3.35}, "below_conduction_band_in_HSE06_eV": 1.5}, {"transition": "(-1/-2)", "above_valence_band_eV": {"HSE06": 5.11, "PBE0": 5.51, "r2SCAN": 4.25, "r2SCAN_in_the_large_cell": 4.25}, "below_conduction_band_in_HSE06_eV": 0.1}]}, "O_i": {"stable_charges_in_HSE06": [2, 0, -2], "charge_transition_levels": [{"transition": "(+2/0)", "above_valence_band_eV": {"HSE06": 0.97, "PBE0": 1.35, "r2SCAN": 0.23, "r2SCAN_in_the_large_cell": 0.24}, "below_conduction_band_in_HSE06_eV": 4.24}, {"transition": "(0/-2)", "above_valence_band_eV": {"HSE06": 2.48, "PBE0": 2.86, "r2SCAN": 1.66, "r2SCAN_in_the_large_cell": 1.66}, "below_conduction_band_in_HSE06_eV": 2.73}], "levels_of_metastable_charges_between": [{"transition": "(+2/+1)", "above_valence_band_eV": {"HSE06": 1.0, "PBE0": 1.39, "r2SCAN": 0.15, "r2SCAN_in_the_large_cell": 0.15}, "below_conduction_band_in_HSE06_eV": 4.21}, {"transition": "(+1/0)", "above_valence_band_eV": {"HSE06": 0.95, "PBE0": 1.32, "r2SCAN": 0.32, "r2SCAN_in_the_large_cell": 0.33}, "below_conduction_band_in_HSE06_eV": 4.26}, {"transition": "(0/-1)", "above_valence_band_eV": {"HSE06": 2.93, "PBE0": 3.31, "r2SCAN": 2.01, "r2SCAN_in_the_large_cell": 2.02}, "below_conduction_band_in_HSE06_eV": 2.28}, {"transition": "(-1/-2)", "above_valence_band_eV": {"HSE06": 2.03, "PBE0": 2.42, "r2SCAN": 1.32, "r2SCAN_in_the_large_cell": 1.31}, "below_conduction_band_in_HSE06_eV": 3.17}]}}, "states": [{"method": "HSE06", "charge": 2, "stable_for_fermi_levels_eV": [0.0, 1.02], "net_spin_μB": 0, "structure": "One O lies between the sites, with 2 O at 1.42 to 1.43 Å, 1 Ti at 2.24 Å and 1 Zr at 2.70 Å. One Ti lies 0.35 Å from a 7-fold site of Zr, with 8 O at 1.89 to 2.24 Å. Those two atoms are 2.24 Å apart.", "energy_eV": {"HSE06": 1123.442}, "of_which_Kumagai_Oba_correction_eV": 0.305, "nearest_atoms": ["O -0.97 -0.02 0.57", "Ti 0.97 0.02 -0.57", "O -0.65 -1.34 0.15", "O -0.96 0.85 -0.56", "O 2.24 -1.10 -1.39", "O 1.72 1.44 -1.66", "O 1.38 1.39 0.85", "O -0.02 -0.64 -2.28", "O 1.68 -1.08 1.11", "O -1.56 1.98 1.90", "O -1.01 -0.78 2.92", "Zr -2.69 0.39 2.60", "O -3.40 -1.12 1.19"], "next_state_found": {"method": "HSE06", "higher_by_eV": {"HSE06": 0.11}, "net_spin_μB": 0, "structure": "One Ti lies on a 7-fold site of Zr, with 7 O at 1.85 to 2.33 Å. One O lies between the sites, with 2 O at 1.41 to 1.44 Å and 2 Zr at 2.28 to 2.63 Å. Those two atoms are 3.10 Å apart."}}, {"method": "HSE06", "charge": 1, "stable_for_fermi_levels_eV": [1.02, 1.28], "net_spin_μB": 1, "structure": "One Ti lies on a 7-fold site of Zr, with 7 O at 1.86 to 2.35 Å. One O lies between the sites, with 1 O at 1.33 Å and 3 Zr at 2.20 to 2.78 Å. Those two atoms are 2.98 Å apart. Its largest moments, in μB, are 0.55 on O, 0.26 on O and 0.12 on O.", "energy_eV": {"HSE06": 1124.463}, "of_which_Kumagai_Oba_correction_eV": 0.07, "nearest_atoms": ["Ti -0.72 -1.24 -0.39", "O 0.72 1.24 0.39", "O 0.94 0.04 -0.13", "O 0.57 -2.41 -1.04", "O -2.09 -2.18 0.57", "O -1.23 0.29 -1.65", "O -1.71 -2.15 -1.97", "O 0.19 -1.72 1.44", "Zr 2.47 1.69 -0.86", "O 0.76 2.85 -1.23", "O -1.71 0.45 0.91", "O 0.69 0.74 2.69", "O 0.24 3.48 1.54", "Zr -0.95 1.95 2.27", "O 3.35 0.50 0.86", "Zr 1.94 -0.71 1.95", "O 3.09 3.09 0.61"], "next_state_found": {"method": "HSE06", "higher_by_eV": {"HSE06": 0.17}, "net_spin_μB": 1, "structure": "One Ti lies 0.36 Å from a 7-fold site of Zr, with 8 O at 1.92 to 2.58 Å. One O lies between the sites, with 1 O at 1.33 Å, 1 Ti at 2.05 Å and 2 Zr at 2.79 to 2.86 Å. Those two atoms are 2.05 Å apart. Its largest moments, in μB, are 0.53 on O, 0.24 on O and 0.18 on O."}}, {"method": "HSE06", "charge": 0, "stable_for_fermi_levels_eV": [1.28, 2.36], "net_spin_μB": 0, "structure": "One Ti lies on a 7-fold site of Zr, with 7 O at 1.85 to 2.45 Å. One O lies between the sites, with 1 O at 1.44 Å and 3 Zr at 2.11 to 2.75 Å. Those two atoms are 2.90 Å apart.", "energy_eV": {"HSE06": 1125.738}, "of_which_Kumagai_Oba_correction_eV": 0, "nearest_atoms": ["Ti -0.80 -1.10 -0.49", "O 0.80 1.10 0.49", "O 1.02 -0.04 -0.36", "O 0.40 -2.36 -1.12", "O -2.24 -2.02 0.47", "O -1.36 0.43 -1.71", "O 0.00 -1.55 1.35", "O -1.86 -2.01 -2.06", "Zr 2.24 1.77 -0.91", "Zr 1.71 -0.45 1.77", "O 0.44 0.81 2.81", "O -1.88 0.63 0.86", "O 0.56 2.95 -1.28", "O 3.32 0.61 0.78", "O 0.09 3.57 1.46", "Zr -1.10 2.07 2.22", "O 2.92 3.20 0.55"], "next_state_found": {"method": "HSE06", "higher_by_eV": {"HSE06": 0.05}, "net_spin_μB": 0, "structure": "One Ti lies on a 7-fold site of Zr, with 7 O at 1.85 to 2.51 Å. One O lies 0.85 Å from a 3-fold site of O, with 1 O at 1.44 Å and 2 Zr at 2.16 to 2.17 Å. Those two atoms are 2.79 Å apart."}}, {"method": "HSE06", "charge": -1, "stable_for_fermi_levels_eV": null, "net_spin_μB": 1, "structure": "One O lies between the sites, with 5 O at 2.04 to 2.64 Å and 3 Zr at 2.13 to 2.32 Å. One Ti lies on a 7-fold site of Zr, with 7 O at 1.84 to 2.61 Å. Those two atoms are 3.64 Å apart. Its largest moments, in μB, are 0.59 on O and 0.39 on O.", "energy_eV": {"HSE06": 1128.476}, "of_which_Kumagai_Oba_correction_eV": 0.076}, {"method": "HSE06", "charge": -2, "stable_for_fermi_levels_eV": [2.36, 4.01], "net_spin_μB": 0, "structure": "One O lies between the sites, with 3 Zr at 2.06 to 2.18 Å and 5 O at 2.36 to 2.63 Å. One Ti lies 0.31 Å from a 7-fold site of Zr, with 7 O at 1.83 to 2.71 Å. Those two atoms are 3.36 Å apart. Of the host's other atoms, these have drawn together: Zr–O from 3.75 to 2.83 Å.", "energy_eV": {"HSE06": 1130.456}, "of_which_Kumagai_Oba_correction_eV": 0.287, "nearest_atoms": ["O -0.10 0.05 -1.67", "Ti 0.10 -0.05 1.67", "O -1.06 -1.12 2.61", "O -1.26 1.21 1.22", "O -0.79 -1.08 0.28", "O 1.68 -0.82 0.65", "Zr -1.86 0.48 -0.70", "Zr 0.56 -1.87 -1.12", "O 1.32 -0.91 3.23", "Zr 0.97 0.16 -3.58", "O 0.92 1.59 2.93", "O 0.08 -1.69 -3.29", "O -1.16 2.33 -1.31", "O 2.31 -0.92 -2.02", "O 1.84 1.71 -2.33", "O 1.42 1.84 0.27", "O -0.65 1.34 -4.03", "O -2.86 -0.91 -2.06"], "next_state_found": {"method": "HSE06", "higher_by_eV": {"HSE06": 0.18}, "net_spin_μB": 0, "structure": "One O lies between the sites, with 1 Ti at 1.81 Å, 2 Zr at 2.16 to 2.21 Å and 6 O at 2.30 to 2.74 Å. One Ti lies 0.73 Å from a 7-fold site of Zr, with 5 O at 1.81 to 2.05 Å. Those two atoms are 1.81 Å apart. Of the host's other atoms, these have drawn together: Zr–O from 3.75 to 2.88 Å."}}, {"method": "HSE06", "charge": -3, "stable_for_fermi_levels_eV": [4.01, 5.21], "net_spin_μB": 1, "structure": "One O lies between the sites, with 3 Zr at 2.07 to 2.62 Å, 1 Ti at 2.16 Å and 6 O at 2.37 to 2.67 Å. One O lies between the sites, with 3 Zr at 2.06 to 2.20 Å and 5 O at 2.39 to 2.61 Å. One Ti lies on a 7-fold site of Zr, with 7 O at 1.97 to 2.47 Å. A 3-fold site of O is empty, 1.01 Å from the O, 1.44 Å from the O and 2.19 Å from the Ti. Its largest moments, in μB, are 0.89 on Ti.", "energy_eV": {"HSE06": 1134.461}, "of_which_Kumagai_Oba_correction_eV": 0.642, "nearest_atoms": ["O -0.57 -0.80 0.28", "O 0.25 0.43 -1.60", "Ti 0.50 0.47 1.66", "Zr -1.53 0.81 -0.65", "Zr 0.85 -1.51 -1.06", "O -1.03 1.62 1.22", "O -0.72 -0.76 2.64", "O 2.06 -0.50 0.63", "O 1.25 2.01 3.01", "Zr 1.29 0.51 -3.54", "O 1.74 -0.55 3.27", "O 0.38 -1.31 -3.24", "O 1.70 2.17 0.34", "O -0.84 2.69 -1.29", "O -3.11 -0.58 0.61", "O 2.62 -0.55 -2.01", "O 2.15 2.08 -2.29", "Zr -2.20 -1.96 1.96", "O -0.73 -2.80 -1.45", "O -0.34 1.69 -3.99", "O -2.54 -0.55 -2.04", "O -1.14 -3.55 1.25"], "next_state_found": {"method": "HSE06", "higher_by_eV": {"HSE06": 0.48}, "net_spin_μB": 1, "structure": "One O lies between the sites, with 2 Zr at 2.06 to 2.14 Å, 1 Ti at 2.07 Å and 5 O at 2.36 to 2.54 Å. One Ti lies 0.53 Å from a 7-fold site of Zr, with 6 O at 2.01 to 2.57 Å. Those two atoms are 2.07 Å apart. Of the host's other atoms, these have drawn together: Zr–O from 3.75 to 2.77 Å. Its largest moments, in μB, are 0.88 on Ti."}}, {"method": "HSE06", "charge": -4, "stable_for_fermi_levels_eV": null, "net_spin_μB": 2, "structure": "One O lies between the sites, with 3 Zr at 2.06 to 2.54 Å, 1 Ti at 2.32 Å and 4 O at 2.40 to 2.62 Å. One O lies between the sites, with 3 Zr at 2.06 to 2.21 Å and 5 O at 2.40 to 2.60 Å. One Ti lies on a 7-fold site of Zr, with 7 O at 2.08 to 2.42 Å. A 3-fold site of O is empty, 1.06 Å from the O, 1.42 Å from the O and 2.25 Å from the Ti. Its largest moments, in μB, are 1.57 on Ti.", "energy_eV": {"HSE06": 1139.789}, "of_which_Kumagai_Oba_correction_eV": 1.155}, {"method": "HSE06", "charge": -6, "stable_for_fermi_levels_eV": null, "net_spin_μB": 0, "structure": "One O lies between the sites, with 4 Zr at 2.04 to 2.86 Å and 5 O at 2.42 to 2.56 Å. One Ti lies between the sites, with 5 O at 1.89 to 2.13 Å and 2 Zr at 2.77 to 2.83 Å. One O lies between the sites, with 3 Zr at 2.00 to 2.42 Å and 4 O at 2.41 to 2.51 Å. A 7-fold site of Zr is empty, 2.99 Å from the O, 1.95 Å from the Ti and 2.56 Å from the O. A 3-fold site of O is empty, 1.32 Å from the O, 3.66 Å from the Ti and 1.25 Å from the O. The two empty sites are 2.16 Å apart. Of the host's other atoms, these have drawn together: Zr–Zr from 3.94 to 3.25 Å. Of the host's other atoms, these have drawn apart: Zr–O from 2.26 to 2.97 Å.", "energy_eV": {"HSE06": 1152.176}, "of_which_Kumagai_Oba_correction_eV": 2.551}], "search": {"charges_tried": [-6, -5, -4, -3, -2, -1, 0, 1, 2], "r2SCAN_relaxations_in_the_small_cell": 620, "r2SCAN_relaxations_in_the_main_cell": 68, "HSE06_relaxations": 50}, "host_crystal": {"lattice": "relaxed in r²SCAN", "primitive_cell_Å": ["5.1540 0.0000 -0.0098", "0.0000 5.2256 0.0000", "-0.8618 0.0000 5.2606"], "atoms_Å": ["Zr 0.9036 0.2201 1.5249", "Zr 3.3885 5.0055 3.7259", "Zr 3.8195 2.8328 1.0956", "Zr 0.4727 2.3927 4.1552", "O -0.1904 3.8812 2.7459", "O 4.4826 1.3444 2.5049", "O 4.0516 1.2684 5.1352", "O 0.2405 3.9572 0.1156", "O 1.6574 0.8734 3.4432", "O 2.6348 4.3522 1.8076", "O 2.2039 3.4861 4.4379", "O 2.0883 1.7394 0.8129"], "static_permittivity_in_r2SCAN_xx_yy_zz": [22.5, 21.0, 16.8], "supercells": {"small": {"atoms": 72, "nearest_image_Å": 9.6}, "main": {"atoms": 144, "nearest_image_Å": 12.5, "matrix": [[-1, -2, -1], [1, -2, 1], [-2, 1, 1]], "k_point": [0.23, -0.23, 0.208]}, "large": {"atoms": 288, "nearest_image_Å": 16}}}, "notes_on_the_results": {"notes_with_values_in_HSE06_unless_they_name_another_method": ["Ti_Zr–O_i(-3) has more of the host's atoms off their sites than at -2, so its further carriers may be held by the rearranged host as much as by the defect.", "Ti_Zr(+2) has a state in which atoms of the host have joined or left their sites to take the further holes, which isn't counted. It would lie under the less positive charges for a Fermi level below 0.83 eV. The state that is given lies 1.04 eV above it.", "Ti_Zr(+3) has a state in which atoms of the host have joined or left their sites to take the further holes, which isn't counted. It would lie under the less positive charges for a Fermi level below 0.62 eV.", "In HSE06 the host traps a hole by itself, 0.17 eV from the band's edge, so a further one that a defect holds no more than 0.05 eV deeper isn't counted."]}, "run_times": ["search of many r²SCAN relaxations, four at a time, in the small cell, 13 runs (72 to 73 atoms): 1,061 to 2,376 s each on 16 vCPUs (AMD EPYC, Intel Xeon).", "r²SCAN relaxation, in the main cell, 69 runs: 34 to 606 s each on 8 vCPUs (AMD EPYC, Intel Xeon).", "HSE06 band edges, in the primitive cell (12 atoms): 15 s on 32 vCPUs (AMD EPYC).", "r²SCAN band edges, in the primitive cell, 2 runs (12 atoms): 4 to 33 s each on 32 vCPUs (AMD EPYC).", "HSE06 relaxation, in the main cell, 51 runs: 6 to 31 s each on one H100.", "r²SCAN relaxation, in the large cell, 7 runs: 4 to 11 s each on one H100.", "PBE0 relaxation, in the main cell, 7 runs: 5 to 14 s each on one H100.", "PBE0 band edges, in the primitive cell (12 atoms): 13 s on 32 vCPUs (AMD EPYC)."]}